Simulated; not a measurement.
{"series": "The ions of CoCp(C2H4)ₙ, in the gas", "what_changes": "the number of C2H4 ligands, n", "about": "These values are gathered from the members' own records, and the series may have further members that aren't given here. A pair of members is compared in the methods that have both. The methods disagree on it if two put it in opposite orders, each by more than any stated margin, and it's otherwise too close to tell if one is within that margin. Signs are counted likewise. A percentage is null where the mean size is within the margin. Agreement between methods doesn't show that they're right.", "quantities": [{"quantity": "the vertical ionisation energy, in eV", "methods_and_checks": ["Single points in PySCF, in a triple-zeta basis with diffuse functions (quadruple zeta for CCSD(T)), on ωB97X-D3(BJ) structures, with a shared spin–orbit shift and, unless the value is vertical, zero-point energy. A member may never have been made. The check that follows covers only the members that are marked as within it. On 24 measured vertical ionisation energies of transition metals' compounds (d⁰ and d¹⁰ halides and oxides, metallocenes and two carbonyls), ωB97M-V is off by a mean of 0.22 eV (2.3%), which passes the limit of 5% that was set beforehand, as do its trends."], "members": [{"member": "CoCp", "note": "It's within the check.", "ωB97M-V": 6.71, "PBE0-D3(BJ)": 6.61, "r²SCAN-D4": 6.69, "B2GP-PLYP-D3(BJ)": 7.03, "CCSD(T)": 6.82}, {"member": "CoCp(C2H4)", "note": "In the reference determinant of CCSD(T), CoCp(C2H4) is a mixture of spins (⟨S²⟩ is 2.24, against 2.00 for a pure triplet), which makes CCSD(T) and B2GP-PLYP-D3(BJ) less sure. ", "ωB97M-V": 7.35, "PBE0-D3(BJ)": 7.28, "r²SCAN-D4": 7.35, "B2GP-PLYP-D3(BJ)": 7.29, "CCSD(T)": 7.41}, {"member": "CoCp(C2H4)2", "note": "In the reference determinant of B2GP-PLYP-D3(BJ), CoCp(C2H4)2⁺ at the neutral's structure is a mixture of spins (⟨S²⟩ is 0.90, against 0.75 for a pure doublet), which makes B2GP-PLYP-D3(BJ) less sure.", "ωB97M-V": 6.82, "PBE0-D3(BJ)": 6.73, "r²SCAN-D4": 6.95, "B2GP-PLYP-D3(BJ)": 7.53}], "agreement": {"margin": 0.05, "all methods": {"on_each_member's_sign": {"agree": 3, "disagree": 0}, "on_each_pair's_order": {"agree": 2, "disagree": 1}}, "PBE0-D3(BJ) against ωB97M-V": {"on_each_member's_sign": {"agree": 3, "disagree": 0}, "on_each_pair's_order": {"agree": 3, "disagree": 0}, "mean_difference": -0.0867, "mean_absolute_difference_as_percent_of_the_mean_size": 1.2, "mean_absolute_difference_in_changes_between_members_as_percent_of_their_mean_size": 4.7}, "r²SCAN-D4 against ωB97M-V": {"on_each_member's_sign": {"agree": 3, "disagree": 0}, "on_each_pair's_order": {"agree": 3, "disagree": 0}, "mean_difference": 0.0367, "mean_absolute_difference_as_percent_of_the_mean_size": 0.7, "mean_absolute_difference_in_changes_between_members_as_percent_of_their_mean_size": 23.4}, "B2GP-PLYP-D3(BJ) against ωB97M-V": {"on_each_member's_sign": {"agree": 3, "disagree": 0}, "on_each_pair's_order": {"agree": 2, "disagree": 1}, "mean_difference": 0.323, "mean_absolute_difference_as_percent_of_the_mean_size": 5.2, "mean_absolute_difference_in_changes_between_members_as_percent_of_their_mean_size": 120.3}, "CCSD(T) against ωB97M-V": {"on_each_member's_sign": {"agree": 2, "disagree": 0}, "on_each_pair's_order": {"agree": 1, "disagree": 0}, "mean_difference": 0.085, "mean_absolute_difference_as_percent_of_the_mean_size": 1.2, "mean_absolute_difference_in_changes_between_members_as_percent_of_their_mean_size": 7.8}}}, {"quantity": "the adiabatic ionisation energy, in eV", "methods_and_checks": ["Single points in PySCF, in a triple-zeta basis with diffuse functions (quadruple zeta for CCSD(T)), on ωB97X-D3(BJ) structures, with a shared spin–orbit shift and, unless the value is vertical, zero-point energy. A member may never have been made. Each ion has the lowest form that any start reached. Other isomers weren't searched for, and may lie lower. The check that follows covers only the members that are marked as within it. On 23 measured adiabatic ionisation energies of transition metals' compounds (small oxides, carbonyls, Cp compounds and three monofluorides), ωB97M-V is off by a mean of 0.22 eV (2.9%), which passes the limit of 5% that was set beforehand, as do its trends."], "members": [{"member": "CoCp", "note": "It's within the check.", "ωB97M-V": 6.74, "PBE0-D3(BJ)": 6.64, "r²SCAN-D4": 6.72, "B2GP-PLYP-D3(BJ)": 7.06, "CCSD(T)": 6.86}, {"member": "CoCp(C2H4)", "note": "In the reference determinant of CCSD(T), CoCp(C2H4) is a mixture of spins (⟨S²⟩ is 2.24, against 2.00 for a pure triplet), which makes CCSD(T) and B2GP-PLYP-D3(BJ) less sure. ", "ωB97M-V": 6.72, "PBE0-D3(BJ)": 6.73, "r²SCAN-D4": 6.91, "B2GP-PLYP-D3(BJ)": 6.66, "CCSD(T)": 6.82}, {"member": "CoCp(C2H4)2", "note": "The double hybrid lies 0.98 eV outside the other functionals' range for this value. Either side may be wrong, as where one determinant describes a species badly. In B2GP-PLYP-D3(BJ) the adiabatic ionisation energy is above the vertical one, by up to 0.11 eV in electronic energy, which a method's own lowest structures and states couldn't give. These are single points on ωB97X-D3(BJ)'s, so at least one of the two values is poor there. Its own record has more doubts.", "ωB97M-V": 6.28, "PBE0-D3(BJ)": 6.36, "r²SCAN-D4": 6.64, "B2GP-PLYP-D3(BJ)": 7.62}], "agreement": {"margin": 0.05, "all methods": {"on_each_member's_sign": {"agree": 3, "disagree": 0}, "on_each_pair's_order": {"agree": 0, "disagree": 3}}, "PBE0-D3(BJ) against ωB97M-V": {"on_each_member's_sign": {"agree": 3, "disagree": 0}, "on_each_pair's_order": {"agree": 2, "disagree": 0, "too_close_to_tell": 1}, "mean_difference": -0.00333, "mean_absolute_difference_as_percent_of_the_mean_size": 1.0, "mean_absolute_difference_in_changes_between_members_as_percent_of_their_mean_size": 39.1}, "r²SCAN-D4 against ωB97M-V": {"on_each_member's_sign": {"agree": 3, "disagree": 0}, "on_each_pair's_order": {"agree": 2, "disagree": 0, "too_close_to_tell": 1}, "mean_difference": 0.177, "mean_absolute_difference_as_percent_of_the_mean_size": 2.9, "mean_absolute_difference_in_changes_between_members_as_percent_of_their_mean_size": 82.6}, "B2GP-PLYP-D3(BJ) against ωB97M-V": {"on_each_member's_sign": {"agree": 3, "disagree": 0}, "on_each_pair's_order": {"agree": 0, "disagree": 2, "too_close_to_tell": 1}, "mean_difference": 0.533, "mean_absolute_difference_as_percent_of_the_mean_size": 8.7, "mean_absolute_difference_in_changes_between_members_as_percent_of_their_mean_size": 304.3}, "CCSD(T) against ωB97M-V": {"on_each_member's_sign": {"agree": 2, "disagree": 0}, "on_each_pair's_order": {"agree": 0, "disagree": 0, "too_close_to_tell": 1}, "mean_difference": 0.11, "mean_absolute_difference_as_percent_of_the_mean_size": 1.6, "mean_absolute_difference_in_changes_between_members_as_percent_of_their_mean_size": null}}}, {"quantity": "the adiabatic electron affinity, in eV", "methods_and_checks": ["Single points in PySCF, in a triple-zeta basis with diffuse functions (quadruple zeta for CCSD(T)), on ωB97X-D3(BJ) structures, with a shared spin–orbit shift and, unless the value is vertical, zero-point energy. A member may never have been made. Each ion has the lowest form that any start reached. Other isomers weren't searched for, and may lie lower. The check that follows covers only the members that are marked as within it. On 36 measured adiabatic electron affinities of transition metals' compounds (mostly oxides and carbonyls, with only two halides), ωB97M-V is off by a mean of 0.20 eV (9.8%), which passes the limit of 12% that was set beforehand, as do its trends."], "members": [{"member": "CoCp", "note": "CoCp⁻ keeps 1 imaginary mode, of up to 175i cm⁻¹, which pushing the atoms that way didn't remove.", "ωB97M-V": 0.65, "PBE0-D3(BJ)": 0.8, "r²SCAN-D4": 1.0, "B2GP-PLYP-D3(BJ)": 0.78, "CCSD(T)": 0.79}, {"member": "CoCp(C2H4)", "note": "ωB97M-V is 0.45 eV from CCSD(T) for this value, so the main value is unsure. In the reference determinant of CCSD(T), CoCp(C2H4) is a mixture of spins (⟨S²⟩ is 2.24, against 2.00 for a pure triplet), which makes CCSD(T) and B2GP-PLYP-D3(BJ) less sure. Its own record has more doubts.", "ωB97M-V": 0.5, "PBE0-D3(BJ)": 0.46, "r²SCAN-D4": 0.73, "B2GP-PLYP-D3(BJ)": 1.02, "CCSD(T)": 0.95}, {"member": "CoCp(C2H4)2", "note": "The double hybrid lies 1.77 eV outside the other functionals' range for this value. Either side may be wrong, as where one determinant describes a species badly. In ωB97M-V, CoCp(C2H4)2⁻ is a mixture of spins (⟨S²⟩ is 1.12, against 0.75 for a pure doublet), and no energy is corrected for that.", "ωB97M-V": 0.44, "PBE0-D3(BJ)": 0.46, "r²SCAN-D4": 0.29, "B2GP-PLYP-D3(BJ)": -1.48}], "agreement": {"margin": 0.05, "all methods": {"on_each_member's_sign": {"agree": 2, "disagree": 1}, "on_each_pair's_order": {"agree": 1, "disagree": 1, "too_close_to_tell": 1}}, "PBE0-D3(BJ) against ωB97M-V": {"on_each_member's_sign": {"agree": 3, "disagree": 0}, "on_each_pair's_order": {"agree": 2, "disagree": 0, "too_close_to_tell": 1}, "mean_difference": 0.0433, "mean_absolute_difference_as_percent_of_the_mean_size": 13.2, "mean_absolute_difference_in_changes_between_members_as_percent_of_their_mean_size": 90.5}, "r²SCAN-D4 against ωB97M-V": {"on_each_member's_sign": {"agree": 3, "disagree": 0}, "on_each_pair's_order": {"agree": 3, "disagree": 0}, "mean_difference": 0.143, "mean_absolute_difference_as_percent_of_the_mean_size": 45.9, "mean_absolute_difference_in_changes_between_members_as_percent_of_their_mean_size": 238.1}, "B2GP-PLYP-D3(BJ) against ωB97M-V": {"on_each_member's_sign": {"agree": 2, "disagree": 1}, "on_each_pair's_order": {"agree": 2, "disagree": 1}, "mean_difference": -0.423, "mean_absolute_difference_as_percent_of_the_mean_size": 161.6, "mean_absolute_difference_in_changes_between_members_as_percent_of_their_mean_size": 1161.9}, "CCSD(T) against ωB97M-V": {"on_each_member's_sign": {"agree": 2, "disagree": 0}, "on_each_pair's_order": {"agree": 0, "disagree": 1}, "mean_difference": 0.295, "mean_absolute_difference_as_percent_of_the_mean_size": 51.3, "mean_absolute_difference_in_changes_between_members_as_percent_of_their_mean_size": 206.7}}}, {"quantity": "the peak of the total cross section for ionisation by electrons, in Å²", "methods_and_checks": ["The binary-encounter-Bethe (BEB) model, on PySCF's Hartree–Fock orbitals with its threshold moved to DFT's ionisation energy, or on G₀W₀'s levels from ωB97X-D3(BJ). Both have core potentials beyond Ne. On 1 measured peak cross section of a transition metal's compound, BEB on Hartree–Fock's levels is off by 0.30 Å² (2.0%), but that is too few to judge."], "members": [{"member": "CoCp", "BEB on Hartree–Fock's levels": 15.0, "BEB on G₀W₀'s levels": 17.3}, {"member": "CoCp(C2H4)", "note": "In the reference determinant of CCSD(T), CoCp(C2H4) is a mixture of spins (⟨S²⟩ is 2.24, against 2.00 for a pure triplet), which makes CCSD(T) and B2GP-PLYP-D3(BJ) less sure. ", "BEB on Hartree–Fock's levels": 19.0, "BEB on G₀W₀'s levels": 21.8}, {"member": "CoCp(C2H4)2", "BEB on Hartree–Fock's levels": 24.2, "BEB on G₀W₀'s levels": 28.5}], "agreement": {"BEB on G₀W₀'s levels against BEB on Hartree–Fock's levels": {"on_each_member's_sign": {"agree": 3, "disagree": 0}, "on_each_pair's_order": {"agree": 3, "disagree": 0}, "mean_difference": 3.13, "mean_absolute_difference_as_percent_of_the_mean_size": 16.2, "mean_absolute_difference_in_changes_between_members_as_percent_of_their_mean_size": 21.7}}}, {"quantity": "the mean static electronic polarisability, in Å³", "methods_and_checks": ["ωB97M-V without its VV10 term, in PySCF, with all electrons in x2c-TZVPPall and diffuse functions. The polarisability is the electronic part alone, from the dipole in small static fields. The check that follows covers only the members that are marked as within it. On 16 measured polarisabilities (of hydrides, halides, three metallocenes and OsO4), ωB97M-V is off by a mean of 0.31 Å³ (3.6%), which passes the limit of 6% that was set beforehand, as do its trends."], "members": [{"member": "CoCp", "ωB97M-V": 11.5}, {"member": "CoCp(C2H4)", "note": "In the reference determinant of CCSD(T), CoCp(C2H4) is a mixture of spins (⟨S²⟩ is 2.24, against 2.00 for a pure triplet), which makes CCSD(T) and B2GP-PLYP-D3(BJ) less sure. ", "ωB97M-V": 16.0}, {"member": "CoCp(C2H4)2", "ωB97M-V": 19.0}]}]}